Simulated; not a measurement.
{"formula": "PdPt6Sb", "space_group": "P4/mmm", "property": "Mössbauer parameters", "of": {"nucleus": "121Sb"}, "method": {"name": "r²SCAN", "program": "dft", "known_error": "In our tests its isomer shifts missed 16 measured ones by 0.5 mm/s on average, and its quadrupole couplings missed 83 measured ones of various elements, three of them Sb's, by 10% in the median."}, "notes": ["The parameters are for atoms at rest. Velocities are for the γ ray of 37.13 keV. The coupling is eQVzz, for the ground level's tabulated quadrupole moment Q of −543 mb (Stone, IAEA, INDC(NDS)-0833, 2021).", "The isomer shift is against InSb, from the density at the nucleus by a straight line that is fitted to the measured shifts of 16 sites. In our tests that line put InSb itself at +0.47 mm/s, and not at zero. How well it ranks similar crystals hasn't been tested.", "Spin–orbit coupling is left out, which can move the gradients at and beside Pt and Sb. In our tests it moved some heavy elements' by next to nothing, and Bi's in Bi₂Se₃ by over half."], "structure": {"cell": {"a": 4.003, "c": 7.903}, "sites": [["Pd", "1a", 0, 0, 0], ["Pt", "1c", 0.5, 0.5, 0], ["Pt", "1d", 0.5, 0.5, 0.5], ["Pt", "4i", 0, 0.5, 0.2472], ["Sb", "1b", 0, 0, 0.5]], "relaxed_in": "r²SCAN", "starting_structure": "a calculated one from the Alexandria database"}, "values": {"sites": {"Sb": {"isomer_shift_mm_per_s": 1.39, "quadrupole_coupling_mm_per_s": 1.11, "Vzz_1e21_V_per_m2": -2.54, "asymmetry": 0, "Vzz_axis": "along c"}}}, "ground_state": {"method": "r²SCAN", "program": "dft", "energy_above_hull_meV_per_atom": 68, "magnetic_order": "none"}, "notes_on_the_results": {"notes": ["By Löwdin's projections, Sb's valence shell holds 1.63 s and 3.10 p electrons, of which the p orbital along the axis of Vzz holds 1.05 electrons, and the two across it 1.03 each on average. These counts move charge from anions to cations, so they compare only between sites with like neighbours, and to about 0.03 electron. In our tests an imbalance of under 0.2 electron followed the gradient poorly. In a few test crystals an s electron was worth about −19 mm/s of shift, and a p electron +1."]}, "run_times": {"this_property": ["r²SCAN single point with electric field gradients (8 atoms, 3,150 k-points): 11 s on 16 vCPUs (AMD EPYC).", "r²SCAN single point with electric field gradients (8 atoms, 1,440 k-points): 15 s on 4 vCPUs (AMD EPYC).", "r²SCAN single point (8 atoms, 810 k-points): 24 s on 4 vCPUs (AMD EPYC).", "Together these used 5.5 vCPU-minutes."]}}